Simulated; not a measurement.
{"formula": "La2RhIr4Ge3", "space_group": "P-4m2", "property": "plasma frequency and Fermi velocity", "method": {"name": "r²SCAN", "program": "The DFT code and BoltzTraP2 26.3.1", "known_error": "In our tests on 28 metals, its plasma frequencies missed the measured ones by 13% in the median and were mostly too high, most of all in the magnets Fe and FeSn, at 1.7 and 2.6 times the measured."}, "notes": ["BoltzTraP2 interpolated the bands from 126 irreducible k-points. The sums over the Fermi surface are at 300 K, without spin–orbit coupling. The plasma frequency is Drude's, unscreened. All electrons are taken to have one mean free path λ, which isn't calculated. Correlations that make electrons heavier are left out."], "values": {"plasma_frequency_eV": 2.43, "rms_fermi_velocity_1e5_m_per_s": 3.01, "resistivity_times_mean_free_path_1e-16_ohm_m2": 29.3, "lowest_plasma_frequency_eV": 1.67, "highest_plasma_frequency_eV": 2.73, "resistivity_times_mean_free_path_along_best_axis_1e-16_ohm_m2": 24.4, "resistivity_times_mean_free_path_along_worst_axis_1e-16_ohm_m2": 48.5}, "structure": {"cell": {"a": 4.246, "c": 10.362}, "sites": [["La", "2g", 0, 0.5, 0.2498], ["Rh", "1a", 0, 0, 0], ["Ir", "1c", 0.5, 0.5, 0.5], ["Ir", "1d", 0, 0, 0.5], ["Ir", "2g", 0, 0.5, 0.8663], ["Ge", "1b", 0.5, 0.5, 0], ["Ge", "2g", 0, 0.5, 0.6283]], "relaxed_in": "r²SCAN", "starting_structure": "a calculated one from the Alexandria database"}, "ground_state": {"method": "r²SCAN", "program": "dft", "energy_above_hull_meV_per_atom": 69, "magnetic_order": "none"}, "notes_on_the_results": {"notes": ["The plasma frequency is 2.73 eV in the ab plane and 1.67 along c, with a root mean square of 2.43. On their own k-mesh, these sums have 0.47 states per eV and atom at the Fermi level.", "The resistivity times λ is 24.4 × 10⁻¹⁶ Ω m² in the ab plane and 48.5 along c, with a harmonic mean of 29.3."]}, "run_times": {"this_property": ["r²SCAN single point with band energies (10 atoms, 256 k-points, bands at 50 k-points): 40 s on 4 vCPUs (AMD EPYC).", "r²SCAN single point with band energies, 2 runs (10 atoms, 256 k-points): 16 s (bands at 126 k-points) and 38 s (bands at 320 k-points) on 16 vCPUs (AMD EPYC).", "BoltzTraP2, band interpolation and Boltzmann transport, 2 runs (10 atoms, 7 bands): 3 s (50 irreducible k-points) and 3 s (126 irreducible k-points) on 4 vCPUs (Intel Xeon).", "Together these used 17 vCPU-minutes."]}}